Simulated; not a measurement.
{"formula": "CsAuPo", "space_group": "Pmma", "property": "orbital make-up of the electronic states", "method": {"name": "r²SCAN+rVV10, with Löwdin's projections of the states", "program": "our DFT code", "known_error": "In our tests on 61 crystals, our DFT code and VASP agreed within 0.05 eV on a centre and 1 point on a share nine times in ten, but another choice of orbitals often changes a share by 10 to 60% of itself, and typically moves a centre by 0.1 eV, or by 0.3 for an early metal's d and 0.7 for a metal's p."}, "notes": ["Our DFT code projects the states on free atoms' orbitals, made orthogonal by Löwdin's method, and our own script averages over energy, so counts and shares are approximate.", "A shell's centre is the mean energy of the middle 80% of its filled states, over all its element's atoms, and its marks are the means around their 10% and 90% points. Its count includes its share of the bonds, so a formally empty shell has one too.", "Energies are from the valence-band top, and states are counted down to −12 eV, or −17 for Cs 5p and Po 6p. A shell may have gaps between its marks, so its centre is a mean and needn't be a level. Weight in a distant band can pull a mark far out, and the centre too.", "The shares of the highest filled and the lowest empty state are means over any states that are degenerate with them. Those within 0.3 eV can differ, since a flatter band nearby can outweigh that state.", "The empty d shell of Cs isn't projected on, so the other atoms' shares take in part of that weight.", "These states are calculated without spin–orbit coupling, which would split Au 5d, Cs 5p and Po 6p.", "The remaining notes are on the crystal's structure and ground state.", "Nearly all the compounds of Po from which the hull is built are copies of like elements' compounds, so a missing competing phase is likelier than usual.", "Without spin–orbit coupling, the gap in r²SCAN+rVV10 of a compound of Pb, Bi or Po can be far wider than the real one, as it is in PbTe and Bi₂Te₃.", "With spin–orbit coupling a gap in r²SCAN+rVV10 is usually too narrow, so it needn't be nearer the real one than the gap without."], "caution": "Some of these results are doubtful; see the notes after them.", "values": {"filled_shells": {"Cs 5p": {"electrons_per_atom": 6.0, "centre_eV": -8.96, "lower_mark_eV": -9.1, "upper_mark_eV": -8.8}, "Au 5d": {"electrons_per_atom": 9.7, "centre_eV": -3.66, "lower_mark_eV": -4.7, "upper_mark_eV": -2.5}, "Po 6p": {"electrons_per_atom": 4.7, "centre_eV": -1.84, "lower_mark_eV": -4.8, "upper_mark_eV": -0.6}}, "shares_within_0.3_eV_of_the_valence_band_top_percent": {"Po 6p": 57, "Au 5d": 29, "the rest": 14}, "shares_within_0.3_eV_of_the_conduction_band_bottom_percent": {"Po 6p": 11, "Au 5d": 1, "the rest": 88}, "shares_of_the_highest_filled_state_percent": {"Po 6p": 88, "Au 5d": 11, "the rest": 1}, "shares_of_the_lowest_empty_state_percent": {"Po 6p": 2, "Au 5d": 1, "the rest": 97}}, "structure": {"cell": {"a": 5.959, "b": 5.506, "c": 7.372}, "sites": [["Cs", "2e", 0.25, 0, 0.2725], ["Au", "2b", 0, 0.5, 0], ["Po", "2f", 0.25, 0.5, 0.692]], "relaxed_in": "r²SCAN+rVV10", "starting_structure": "a guess, made by putting other elements into another crystal's structure, with its cell estimated from like compounds, by learned potentials and a fit to DFT's volumes"}, "ground_state": {"method": "r²SCAN+rVV10", "program": "our DFT code", "energy_above_hull_meV_per_atom": 0, "magnetic_order": "none"}, "notes_on_the_results": {"notes": ["The highest energy at which Cs 5p holds most of the states is −8.79 eV, and the next band begins 2.95 eV above that.", "The rest of the states lies in shells that aren't named, such as most elements' outer s, or in no orbital, as between the atoms. At the conduction-band bottom it is so large that the named shells are a poor description. Most metals' empty p shells aren't projected on, so their neighbours' counts and shares take in part of that weight."]}, "run_times": {"this_property": ["Our DFT code, r²SCAN+rVV10 single point with density of states (6 atoms, 100 k-points, 800-point k-mesh for the density of states): 25 s on 16 vCPUs (Intel Xeon)."]}}